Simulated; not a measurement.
{"formula": "As2S3", "space_group": "P-1", "property": "Seebeck coefficient against doping and temperature", "of": {"carriers": "holes"}, "method": {"name": "Boltzmann equation at a constant relaxation time, on HSE06's bands with spin–orbit coupling, as our own script fitted them to its levels and r²SCAN's", "program": "The DFT code and BoltzTraP2 26.3.1", "known_error": "In our only tests with gaps over 1 eV in r²SCAN, on three oxides and TiCoSb, whose gaps reach 2.2 eV, it fell short of all 14 measured coefficients, typically by a third. Our checks add no k-points between the lines that a note describes, so a value can occasionally be off by several times what they show, above all where many bands cross near an edge, as in a supercell."}, "notes": ["Each mass is that of one parabolic band with as many holes and the same conductivity or Seebeck coefficient.", "The values without an axis are for grains of all orientations side by side. In so low a symmetry the axes are the conductivity's principal ones, which are found anew at each doping and temperature.", "While one sign of carrier conducts, the coefficient depends on how the relaxation time changes with energy, and not on its length. The second set of values has scattering in proportion to the density of states, which in doped crystals missed measurements by more, nearly always falling short, and sometimes had the wrong sign.", "The highest power factor is sought among the dopings of 10¹⁷ to 10²¹ per cm³ that give the coefficient the carriers' own sign, and leave the Fermi level within 0.5 eV of the gap.", "Doping only moves the Fermi level in the static crystal's bands, which is crude at 10²¹ per cm³. Phonon drag and polarons are left out, and whether the crystal can be so doped or so heated isn't calculated.", "The remaining notes are on the crystal's structure and ground state.", "A real form can lie above another if it is made at high pressure or temperature. DFT can also misrank two forms, as r²SCAN puts rutile above anatase, and hcp Co above bcc.", "The gap in r²SCAN+rVV10 is typically 20 to 30% too narrow, by our tests."], "values": {"net_doping_per_cm3": [1e+18, 1e+19, 1e+20, 1e+21], "seebeck_coefficient_microvolt_per_K": {"300 K": [535, 338, 152, 34], "600 K": [618, 420, 227, 70], "900 K": [669, 471, 276, 103]}, "seebeck_coefficient_with_scattering_by_density_of_states_microvolt_per_K": {"300 K": [497, 300, 116, -7], "600 K": [570, 372, 178, 11], "900 K": [613, 415, 219, 37]}, "seebeck_coefficient_by_axis_microvolt_per_K": {"best conducting": {"300 K": [530, 333, 147, 30], "600 K": [610, 412, 219, 68], "900 K": [659, 460, 266, 105]}, "second": {"300 K": [535, 338, 152, 36], "600 K": [625, 427, 234, 71], "900 K": [679, 481, 285, 97]}, "third": {"300 K": [552, 355, 164, 42], "600 K": [632, 434, 239, 76], "900 K": [681, 482, 286, 109]}}, "conductivity_over_relaxation_time_1e18_per_ohm_m_s": {"300 K": [0.023, 0.23, 2.3, 17], "600 K": [0.021, 0.21, 2.1, 15], "900 K": [0.018, 0.18, 1.8, 13]}, "conductivity_over_relaxation_time_by_axis_1e18_per_ohm_m_s": {"best conducting": {"300 K": [0.039, 0.39, 3.7, 25], "600 K": [0.034, 0.34, 3.3, 22], "900 K": [0.028, 0.28, 2.7, 19]}, "second": {"300 K": [0.02, 0.2, 2.0, 16], "600 K": [0.019, 0.19, 1.9, 14], "900 K": [0.017, 0.17, 1.6, 12]}, "third": {"300 K": [0.01, 0.11, 1.1, 10], "600 K": [0.011, 0.11, 1.1, 9.0], "900 K": [0.0098, 0.098, 0.97, 7.8]}}, "fermi_level_below_the_valence_band_top_eV": {"300 K": [-0.1, -0.04, 0.04, 0.23], "600 K": [-0.25, -0.13, 0.0, 0.21], "900 K": [-0.43, -0.25, -0.06, 0.18]}, "conductivity_mass_in_electron_masses": {"300 K": [1.2, 1.2, 1.2, 1.6], "600 K": [1.3, 1.3, 1.4, 1.8], "900 K": [1.6, 1.6, 1.6, 2.1]}, "seebeck_mass_in_electron_masses": {"300 K": [1.4, 1.4, 1.3, 1.1], "600 K": [1.3, 1.3, 1.3, 1.2], "900 K": [1.3, 1.3, 1.3, 1.2]}, "highest_power_factor_over_relaxation_time_1e10_W_per_m_K2_s": {"300 K": 5.3, "600 K": 12, "900 K": 17}, "doping_at_that_power_factor_per_cm3": {"300 K": 1e+20, "600 K": 2e+20, "900 K": 4e+20}, "seebeck_coefficient_at_that_power_factor_microvolt_per_K": {"300 K": 146, "600 K": 159, "900 K": 169}, "gap_of_these_bands_eV": 2.63}, "structure": {"cell": {"a": 5.759, "b": 8.807, "c": 10.266, "alpha": 77.9, "beta": 76.19, "gamma": 89.85}, "sites": [["As", "2i", 0.0648, 0.1369, 0.3318], ["As", "2i", 0.1881, 0.8271, 0.1626], ["As", "2i", 0.3766, 0.6764, 0.8339], ["As", "2i", 0.3911, 0.3616, 0.6723], ["S", "2i", 0.0543, 0.2759, 0.6262], ["S", "2i", 0.0985, 0.0804, 0.1213], ["S", "2i", 0.2475, 0.4236, 0.881], ["S", "2i", 0.2427, 0.3802, 0.2523], ["S", "2i", 0.311, 0.7761, 0.6228], ["S", "2i", 0.4986, 0.1182, 0.7556]], "relaxed_in": "r²SCAN+rVV10", "starting_structure": "a measured one from the Crystallography Open Database"}, "ground_state": {"method": "r²SCAN+rVV10", "program": "dft", "energy_above_hull_meV_per_atom": 6, "magnetic_order": "none"}, "notes_on_the_results": {"notes": ["The bands are r²SCAN's, corrected by a fit to HSE06's own levels at 37 k-points. Near the edges the fit misses a point that is left out of it by about 4 meV, on average.", "The bands have a gap of 2.63 eV, against a gap of 2.05 eV in r²SCAN with spin–orbit coupling.", "Within 0.3 eV of their top, the valence bands have maxima at Γ (one valley).", "The sums count the calculated bands' states within 1.2 eV of the band edges, with BoltzTraP2's limit on the Fermi function's argument (fd._FD_XMAX) set to 60. For the second set, our script finds the mean squared velocity at each energy in bins of 0.005 meV, on up to eight randomly shifted k-meshes.", "BoltzTraP2 interpolated the bands from 1,168 k-points that symmetry leaves distinct, and misses further points near the edges by about 1 meV. The crystal's lattice planes lie up to 9.7 Å apart, so each k-point near a band edge was put on a line of 12 across the zone, at right angles to those planes. As a check, the sums were repeated with lines of half as many, and with a Fourier series that is smoother from one line to the next, each time with other random shifts. That changes the given tables of Seebeck coefficients and conductivities by 3% or less, with a coefficient's size taken as at least 86 μV/K and at most 500.", "The remaining notes are on the crystal's structure and ground state.", "The crystal lies 6 meV per atom above another structure of this formula, a measured one (COD 9008211) in space group P2_1/c."]}, "run_times": {"this_property": ["r²SCAN single point (20 atoms, 24 k-points): 14 s on 4 vCPUs (AMD EPYC).", "r²SCAN single point (20 atoms, 84 k-points): 11 s on 16 vCPUs (AMD EPYC).", "r²SCAN single point with band energies, 3 runs (20 atoms, 24 k-points): from 8 s (bands at 30 k-points) to 17 s (bands at 85 k-points) on 16 vCPUs (AMD EPYC), summing to 34 s.", "r²SCAN+SOC single point with band energies, 20 runs (20 atoms, 24 k-points): from 19 s (bands at 7 k-points) to 9.2 min (bands at 72 k-points) on 16 vCPUs, summing to 36 min.", "Gaussian-process model of a hybrid's correction to the bands, 3 runs: 4 to 5 s each on 4 vCPUs (Intel Xeon), summing to 14 s.", "HSE06+SOC single point with band energies, 5 runs (20 atoms, 12 k-points, bands at 6 k-points, light settings): 95 s to 2.2 min each on 32 vCPUs (AMD EPYC), summing to 9.6 min.", "BoltzTraP2, band interpolation and Boltzmann transport, 3 runs (20 atoms, 17 bands): from 19 s to 24 s (both of those: 1,168 irreducible k-points) on 4 vCPUs (AMD EPYC), summing to 63 s.", "BoltzTraP2, band interpolation and search for valleys (20 atoms, 17 bands, 448 irreducible k-points): 6 s on 4 vCPUs (AMD EPYC).", "Together these used 15 vCPU-hours."]}}